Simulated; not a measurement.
{"formula": "VFe3Pt4", "space_group": "Pmma", "property": "plasma frequency and Fermi velocity", "method": {"name": "r²SCAN", "program": "The DFT code and BoltzTraP2 26.3.1", "known_error": "In our tests on 28 metals, its plasma frequencies missed the measured ones by 13% in the median and were mostly too high, most of all in the magnets Fe and FeSn, at 1.7 and 2.6 times the measured."}, "notes": ["BoltzTraP2 interpolated the bands from 2784 irreducible k-points. The sums over the Fermi surface are at 300 K, without spin–orbit coupling. The plasma frequency is Drude's, unscreened. All electrons are taken to have one mean free path λ, which isn't calculated. Correlations that make electrons heavier are left out.", "These are the figures of the magnetic order that is given, and can change much with that order.", "The remaining notes are on the crystal's structure and ground state.", "r²SCAN puts the magnetic metals Cr, Fe and Co too low in energy beside many of their compounds, so one that has been made can seem unstable, most of all where that element is among its competing phases.", "r²SCAN can give a metal moments that are too large, or that the real one lacks, and can choose the wrong order."], "structure": {"cell": {"a": 8.831, "b": 5.44, "c": 4.664}, "sites": [["V", "2a", 0, 0, 0], ["Fe", "2b", 0, 0.5, 0], ["Fe", "2e", 0.25, 0, 0.3434], ["Fe", "2f", 0.25, 0.5, 0.3445], ["Pt", "4h", 0, 0.2503, 0.5], ["Pt", "4k", 0.25, 0.251, 0.8546]], "relaxed_in": "r²SCAN", "starting_structure": "a calculated one from the Alexandria database"}, "values": {"plasma_frequency_eV": 3.8, "rms_fermi_velocity_1e5_m_per_s": 3.65, "resistivity_times_mean_free_path_1e-16_ohm_m2": 14.6, "lowest_plasma_frequency_eV": 3.47, "highest_plasma_frequency_eV": 4.12, "resistivity_times_mean_free_path_along_best_axis_1e-16_ohm_m2": 13.3, "resistivity_times_mean_free_path_along_worst_axis_1e-16_ohm_m2": 17.4, "spin_polarisation_of_current_percent": 39}, "ground_state": {"method": "r²SCAN", "program": "dft", "energy_above_hull_meV_per_atom": 27, "magnetic_order": "ferrimagnetic"}, "notes_on_the_results": {"notes": ["The plasma frequency is 4.12 eV along a, 3.78 along c and 3.47 along b, with a root mean square of 3.80.", "The resistivity times λ is 13.3 × 10⁻¹⁶ Ω m² along c, 13.8 along a and 17.4 along b, with a harmonic mean of 14.6.", "The mean plasma frequency is 3.16 eV for the majority spin and 2.10 eV for the minority spin, which add in squares. In these sums the two spins have 0.19 and 0.39 states per eV and atom, with root-mean-square velocities of 5.29 and 2.47 × 10⁵ m/s. With one relaxation time, the current's spin polarisation is 39%, in favour of the majority spin."]}, "run_times": {"this_property": ["r²SCAN single point with band energies, 27 runs (16 atoms, 384 k-points, spin-polarised): from 29 s (bands at 253 k-points) to 91 s (bands at 160 k-points) on 16 vCPUs, summing to 26 min.", "BoltzTraP2, band interpolation and Boltzmann transport, 5 runs (16 atoms): from 5 s (20 bands, 72 irreducible k-points) to 63 s (21 bands, 2,784 irreducible k-points) on 4 vCPUs (AMD EPYC), summing to 1.7 min.", "Together these used 7.1 vCPU-hours."]}}